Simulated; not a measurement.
{"property": "capture of carriers at a defect's level", "host": "diamond", "formula": "C", "space_group": "Fd-3m", "defect": "Se on a site of C", "symbol": "Se_C", "level": "(+1/0)", "series": ["Capture at the levels of Se_C in diamond", "Capture at the (+1/0) level of Se_C in diamond, alone and with a neighbouring defect", "Capture at the (+1/0) level of defects on a site of C in diamond", "Capture at the (+1/0) level of Se on a group-IV site, in several hosts"], "method": "Every value is calculated by DFT, and not measured, in our plane-wave PAW DFT code. Each is under its method's name: the screened hybrid HSE06; DD-r²SCAN, which is r²SCAN with a share of 1/ε∞ = 0.173 of unscreened exact exchange; the middle-range hybrid HISS; or plain r²SCAN, whose gap is too narrow. The cell has 216 sites, on r²SCAN's lattice, with a shifted 2×2×2 k-mesh and smooth cutoffs centred on 390 eV (HSE06 and HISS) and 450 eV (DD-r²SCAN and r²SCAN). Each charge's start came from a search of many sites, shapes and spins in r²SCAN and HSE06. HSE06 relaxed those starts. To find two states that a downhill path joins, one charge's structure is then given the other charge and relaxed. Each method relaxed both states at those spins, and followed each along the line through the minima, with closed shells kept unpolarised. Lower electronic states were searched for at both minima's structures, and not at the other points. The points take a looser SCF tolerance than the default, which moved a test's energy by under 0.2 meV. Where the carrier leaves its orbital on the defect, the difference of the two curves is extended as a straight line. Levels have Kumagai and Oba's correction (Phys. Rev. B 89, 195205), and count from that method's own band edges. Cross-sections follow Alkauskas, Yan and Van de Walle (Phys. Rev. B 90, 075202), on each method's anharmonic curves. All take HSE06's electron–phonon coupling with the bands within 26 meV of the edge, uncorrected for the cell's charge, and a point charge's Sommerfeld factor at HSE06's harmonic mean mass. That analysis is by our own code. There is no spin–orbit coupling, dispersion term, vibrational entropy or narrowing of the gap by vibrations.", "lab_check": {"result": "This kind missed most of the marks that were set before it was compared with measurements. Only its levels passed. The figures are HSE06's, mostly for Si, Ge and GaN, and no gate oxide or silicon nitride was checked.", "levels": "Passed in HSE06 and DD-r²SCAN, and missed in the other two. 55 of 57 were found, and missed by 0.13 eV on average (10% of the gap), and by up to 0.67. DD-r²SCAN's missed by 0.13, HISS's by 0.18 and r²SCAN's by 0.28. Differences within a host missed by 0.14 eV, which is 90% of their mean size, though those over 0.2 eV had the right sign in 93% of pairs. The only three in oxides (Ga₂O₃ and ZnO) were all about 0.4 eV too shallow (34 to 71% of their depth). HSE06's gaps of GaN and AlN are 8% too narrow, and the other hybrids' 5 to 16% too wide. Oxides' gaps may be further off.", "relaxation_energies": "Missed. 20 were too large by 0.17 eV on average (53% of the measured mean), as an offset and not a factor, and the other hybrids' were larger still. In GaN about 0.07 eV of that comes from how the measured ones are defined. Changes within a host were good to 28%, and those over 0.1 eV had the right sign in 96% of pairs. Ten phonon energies were 37% too low, largely as they leave out the ions beyond the cell.", "light": "Missed. All 16 energies were too low, by 0.45 eV on average (17%; DD-r²SCAN's missed by 12% and HISS's by 11%) and by up to 1.3 in ZnO, though changes over 0.2 eV within a host all had the right sign. Ten widths in GaN were within 11% on average, but their order was unreliable.", "cross_sections": "Missed badly. 30 of 44 got a value. The 16 that release under three times their relaxation energy were off by a median factor of 10, and by up to 10⁵. The other 14 were off by a median factor of about 6,000, and by up to 10¹⁰ or more, nearly all too low, as were all 7 at attractive centres.", "barriers": "Missed. The cross-sections' own had a value for only 11, which missed by 0.02 eV on average, or as much as their size. Of the 16 classical barriers on the curves, 8 were under 0.1 eV, and the rest were 0.12 to 2.3 eV. So a high barrier or a small cross-section here doesn't show that the real capture is slow."}, "known_error": "A random sample, of 69 levels of 25 defects, was repeated in HSE06 in a cell about twice as large, at one k-point. In gaps over 2 eV the levels moved by 0.3% of the gap on average, the relaxation energies by 1.5% of their mean and the barriers by 5% of theirs. In narrower gaps those were 1.3%, 7% and 27%, the last mostly in a few cases. Cross-sections typically moved under twofold, but at worst by over 10⁵ (in Ge). By the later, fuller set of those repeats, about one in nine distances between the minima, and one in seven Huang–Rhys factors, moved by 10% or more. Searching 26 crossings in all coordinates changed their barriers by about 20% of their mean, and lowered 5 by over 0.1 eV. In a small cell, VASP's HSE06 repeated 172 sums of the two relaxation energies to 0.3% of their mean in the wider gaps, and to 0.5% in the narrower. In one more it ended in another electronic state, and was 55% higher. A barrier that rests on an extended curve is rough. Searching 47 defects again, with three times the random moves, found a state that was over 0.1 eV lower at 5 of their 154 stable charges (3%), all in oxides.", "definitions": "Q is the mass-weighted distance along the straight line from the higher charge's minimum (x = 0) to the lower's (x = 1). A charge's relaxation energy is its energy at the other's structure above its own minimum. Its phonon energy is from the cell's curvature along Q about that minimum, and its Huang–Rhys factor counts the phonons in its relaxation. A barrier on the curves is the least classical energy at which the two states meet, with the carrier at its band's edge. Tunnelling or a crossing off the line can make a real activation energy far lower, and a repulsive centre's field adds to it. Marcus's is (released − λ)²/4λ, for the mean relaxation energy λ, where the two are within twofold. A capture is inverted if it releases more than the final charge's relaxation energy. Light's energies are vertical ones, between the level and that band's edge. They're given where they lie in the gap and both charges keep the carrier on the defect, and don't show that it glows. A width is at half height, for a Gaussian. It takes one vibration along the line for all those in the cell, and so is narrower than they would give wherever soft and stiff ones both take part. A cross-section is for direct capture by many phonons alone, into one final structure, and is the coefficient over √(3kT/m), with the density-of-states mass. It leaves out capture through excited or hydrogen-like states, other vibrations, Auger capture and light, so a real one can be far larger. The carrier is taken to be in its band, though many oxides trap holes by themselves. A host's atom between the sites, with an empty site beside it, has sometimes just swung aside by about 1 Å, with its bonds whole. A small v is a vacancy.", "band_gap_eV": {"HSE06": 5.29, "DD-r²SCAN": 5.59, "HISS": 6.02, "r²SCAN": 4.36}, "level_above_valence_band_eV": {"HSE06": 3.86, "DD-r²SCAN": 4.08, "HISS": 4.47, "r²SCAN": 3.27}, "distance_between_the_minima_u½Å": {"HSE06": 1.15, "DD-r²SCAN": 1.14, "HISS": 1.2, "r²SCAN": 1.08}, "longest_move_of_an_atom_Å": {"HSE06": 0.11, "DD-r²SCAN": 0.11, "HISS": 0.12, "r²SCAN": 0.1}, "states": [{"charge": 1, "net_spin_μB": 1, "structure_in_HSE06": "One Se lies on a 4-fold site of C, with 4 C at 1.80 to 1.85 Å.", "relaxation_energy_eV": {"HSE06": 0.41, "DD-r²SCAN": 0.42, "HISS": 0.46, "r²SCAN": 0.37}, "phonon_energy_meV": {"HSE06": 50, "DD-r²SCAN": 50, "HISS": 50, "r²SCAN": 50}, "Huang_Rhys_factor": {"HSE06": 8.3, "DD-r²SCAN": 8.3, "HISS": 9.1, "r²SCAN": 7.4}}, {"charge": 0, "net_spin_μB": 0, "structure_in_HSE06": "One Se lies on a 4-fold site of C, with 7 C at 1.83 to 2.36 Å.", "relaxation_energy_eV": {"HSE06": 0.41, "DD-r²SCAN": 0.4, "HISS": 0.46, "r²SCAN": 0.34}, "phonon_energy_meV": {"HSE06": 54, "DD-r²SCAN": 54, "HISS": 54, "r²SCAN": 53}, "Huang_Rhys_factor": {"HSE06": 7.6, "DD-r²SCAN": 7.5, "HISS": 8.4, "r²SCAN": 6.5}}], "electron_capture": {"reaction": "Se_C(+1) + e⁻ → Se_C(0)", "centre": "attractive", "energy_released_eV": {"HSE06": 1.43, "DD-r²SCAN": 1.5, "HISS": 1.55, "r²SCAN": 1.09}, "barrier_rests_on_an_extended_curve_in": "HSE06, DD-r²SCAN and HISS", "barrier_on_the_curves_eV": {"DD-r²SCAN": "over 0.5", "r²SCAN": "not found, as too few points count"}, "Marcus's_barrier_eV": {"HSE06": 0.65, "DD-r²SCAN": 0.74, "HISS": 0.65, "r²SCAN": 0.38}, "emitted_light_eV": {"HSE06": 1.03, "DD-r²SCAN": 1.1, "HISS": 1.09, "r²SCAN": 0.75}, "its_width_at_0_K_eV": {"HSE06": 0.32, "DD-r²SCAN": 0.31, "HISS": 0.34, "r²SCAN": 0.28}, "absorbed_light_that_frees_the_carrier_eV": {"HSE06": 1.84, "DD-r²SCAN": 1.92, "HISS": 2.0, "r²SCAN": 1.46}, "doubts_on_the_cross_section": "In HSE06 the capture releases over three times its relaxation energy, where one vibration gives far too little, and other routes usually take over. An attractive centre often captures much faster through its hydrogen-like states.", "direct_multiphonon_cross_section_at_300_K_cm²": {"HSE06": 2.6e-21, "HISS": 3.9e-21}, "its_range_among_the_hybrids_in_decades": 0.2, "in_HSE06": {"coupling_eV_per_u½Å": 0.045, "coupling_taken_at": "Se_C(0)", "Sommerfeld_factor_at_300_K": 17.0, "coefficient_at_300_K_cm³_per_s": 4.3e-14, "cross_section_cm²": {"150 K": 4.5e-22, "450 K": 4.5e-20}, "its_activation_energy_near_300_K_eV": 0.13}}, "hole_capture": {"reaction": "Se_C(0) + h⁺ → Se_C(+1)", "centre": "neutral", "energy_released_eV": {"HSE06": 3.86, "DD-r²SCAN": 4.08, "HISS": 4.47, "r²SCAN": 3.27}, "barrier_on_the_curves_eV": {"HSE06": "over 2.5", "DD-r²SCAN": "over 2.5", "HISS": "over 2.5", "r²SCAN": "over 2.5"}, "Marcus's_barrier_eV": {"HSE06": "over 2.5", "DD-r²SCAN": "over 2.5", "HISS": "over 2.5", "r²SCAN": "over 2.5"}, "emitted_light_eV": {"HSE06": 3.45, "DD-r²SCAN": 3.67, "HISS": 4.02, "r²SCAN": 2.9}, "its_width_at_0_K_eV": {"HSE06": 0.34, "DD-r²SCAN": 0.34, "HISS": 0.36, "r²SCAN": 0.33}, "absorbed_light_that_frees_the_carrier_eV": {"HSE06": 4.27, "DD-r²SCAN": 4.48, "HISS": 4.93, "r²SCAN": 3.61}, "doubts_on_the_cross_section": "In HSE06 the capture releases over three times its relaxation energy, where one vibration gives far too little, and other routes usually take over.", "direct_multiphonon_cross_section_at_300_K_cm²": {"HSE06": "under 1e-24", "DD-r²SCAN": "under 1e-24", "HISS": "under 1e-24", "r²SCAN": "under 1e-24"}, "in_HSE06": {"coupling_eV_per_u½Å": 0.03, "coupling_taken_at": "Se_C(+1)", "Sommerfeld_factor_at_300_K": 1.0}}, "agreement_between_methods": {"the_level_lies": {"in the gap's upper half": "HSE06, DD-r²SCAN, HISS and r²SCAN"}, "the_lower_barrier_on_the_curves_is": {"the electron's": "HSE06 and HISS"}, "the_electron's_capture_is": {"inverted": "HSE06, DD-r²SCAN, HISS and r²SCAN"}, "the_hole's_capture_is": {"inverted": "HSE06, DD-r²SCAN, HISS and r²SCAN"}, "range_of_λ_among_the_hybrids_as_percent_of_its_mean": 12}, "atoms_in_HSE06": {"orbital_that_takes_the_carrier": "By Löwdin's projections at x = 0.5 and one k-point, which can make like atoms differ, it has 30% on Se1 (mostly p), 12% on C1 (mostly p), 12% on C2 (mostly p) and 11% on C3 (mostly p), and 4% on the half of the atoms that is furthest from the defect.", "bonds_and_near_distances_that_change_most_Å_from_+1_to_0": ["C7–Se1 2.451 → 2.358", "C5–Se1 2.451 → 2.358", "C6–Se1 2.451 → 2.358", "C4–Se1 1.847 → 1.901", "C1–Se1 1.796 → 1.827", "C2–Se1 1.796 → 1.826"], "columns": "atom | place at x = 0, in Å from the defect's middle | move to x = 1, in Å | moments at x = 0 and 1, in μB", "nearest_atoms": ["Se1 | 0.00 0.00 0.00 | -0.07 0.06 0.07 | 0.27 0.00", "C1 | -0.95 -1.19 0.95 | -0.01 -0.06 0.01 | 0.11 0.00", "C2 | 1.19 0.95 0.95 | 0.06 0.01 0.01 | 0.11 0.00", "C3 | -0.95 0.95 -1.19 | -0.01 0.01 -0.06 | 0.11 0.00", "C4 | 1.07 -1.07 -1.07 | -0.03 0.03 0.03 | 0.02 0.00", "C5 | -1.73 1.73 -0.13 | 0.01 -0.01 -0.02 | 0.03 0.00", "C6 | 0.13 1.73 1.73 | 0.02 -0.01 -0.01 | 0.03 0.00", "C7 | -1.73 -0.13 1.73 | 0.01 -0.02 -0.01 | 0.03 0.00"]}, "curves_in_HSE06": {"columns": "x | Q in u½Å | the cell's energy in eV above its own minimum, of Se_C(+1) | of Se_C(0). Brackets mark a point that the curve leaves out, as one charge's electrons are changing their state there or before it, and a dash one that wasn't obtained.", "points": ["-4.33 | -4.97 | (3.446) | –", "-2.65 | -3.05 | (0.979) | –", "-1.30 | -1.50 | 0.518 | (1.472)", "-0.59 | -0.68 | 0.128 | 0.932", "0.00 | 0.00 | 0.000 | 0.406", "0.25 | 0.29 | 0.025 | 0.236", "0.50 | 0.57 | 0.100 | 0.108", "0.75 | 0.86 | 0.228 | 0.028", "1.00 | 1.15 | 0.410 | 0.000", "1.56 | 1.80 | 1.020 | 0.152", "2.12 | 2.43 | 1.886 | 0.611", "2.67 | 3.07 | 3.028 | 1.405", "3.25 | 3.74 | 4.507 | 2.600"]}, "host_crystal": {"primitive_cell_Å": ["0.0000 1.7799 -1.7799", "-1.7799 -1.7799 0.0000", "0.0000 1.7799 1.7799"], "supercell_matrix": [[-3, 0, 3], [-3, 0, -3], [-3, -6, -3]], "nearest_image_Å": 10.7, "means_over_directions_in_r²SCAN": {"optical_permittivity": 5.78, "static_permittivity": 5.78}, "masses_of_one_band_and_valley_in_HSE06": {"electron": {"density_of_states": 0.48, "harmonic_mean": 0.37}, "hole": {"density_of_states": 0.61, "harmonic_mean": 0.33}}}, "run_times": ["HSE06 relaxation and search for lower electronic states in our DFT code, 3 runs (216 atoms): 23 to 32 s each on one H100.", "HSE06 in our DFT code: both charges' relaxations, the points of both curves, and the searches for lower electronic states (216 atoms): 193 s on one H100.", "HSE06 relaxation of the perfect supercell, and band edges in the primitive cell, in our DFT code (216 atoms): 9 s on one H200.", "HSE06 electron–phonon couplings with the band edges in our DFT code (216 atoms): 118 s on one H100.", "DD-r²SCAN in our DFT code: both charges' relaxations, the points of both curves, and the searches for lower electronic states (216 atoms): 285 s on one H100.", "DD-r²SCAN relaxation of the perfect supercell, and band edges in the primitive cell, in our DFT code (216 atoms): 23 s on one H200.", "HISS in our DFT code: both charges' relaxations, the points of both curves, and the searches for lower electronic states (216 atoms): 239 s on one H100.", "HISS relaxation of the perfect supercell, and band edges in the primitive cell, in our DFT code (216 atoms): 27 s on one H200.", "r²SCAN in our DFT code: both charges' relaxations, the points of both curves, and the searches for lower electronic states (216 atoms): 1,166 s on 32 vCPUs (AMD EPYC 9755).", "r²SCAN relaxation of the perfect supercell, and band edges in the primitive cell, in our DFT code (216 atoms): 22 s on 32 vCPUs (AMD EPYC)."]}